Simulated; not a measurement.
{"formula": "SrTeS3", "space_group": "Pna2_1", "property": "relaxed structure and formation energy", "method": {"name": "r²SCAN+rVV10", "program": "dft", "known_error": "On compounds with a large volume per atom in our tests, it missed measured formation enthalpies by 0.06 eV per atom and volumes by 1.7% on average. Its competing phases and elements may have used one too. Put on one zero, their energies agreed within 0.13 meV per atom in nine of ten, but about one magnetic run in fifty ended in another state."}, "notes": ["A learned potential took the relaxation's first steps, and DFT finished it. No distortion of lower symmetry was looked for, except any that an order of spins or orbitals brings, so the crystal may be unstable against one.", "The values with spin–orbit coupling rest on a further run, with no atom moved. All the others leave it out.", "The hull is built from a list of measured and predicted phases of these elements, in the same method. Most of those were relaxed by a learned potential and then loosely by DFT, which in a few left the potential's cell as it was.", "A label such as S1 counts that element's sites, in the structure's order.", "The formation energy is relative to fcc Sr (ferromagnetic in r²SCAN+rVV10, unlike the real metal; the moments lower that metal by about 8 meV per Sr atom), trigonal Te and orthorhombic S₈.", "The gap in r²SCAN+rVV10 is typically 20 to 30% too narrow, by our tests."], "structure": {"cell": {"a": 7.684, "b": 6.912, "c": 10.045}, "sites": [["Sr", "4a", 0.1056, 0.0414, 0], ["Te", "4a", 0.04, 0.5381, 0.214], ["S", "4a", 0.0368, 0.3576, 0.4965], ["S", "4a", 0.1714, 0.8205, 0.3036], ["S", "4a", 0.2058, 0.8431, 0.6833]], "relaxed_in": "r²SCAN+rVV10", "before_relaxation": {"source": "a calculated one from the Alexandria database", "space_group": "Pna2_1", "cell": {"a": 7.717, "b": 7.054, "c": 10.174}, "sites": [["Sr", "4a", 0.0995, 0.0384, 0], ["Te", "4a", 0.036, 0.5358, 0.2144], ["S", "4a", 0.0417, 0.3582, 0.4979], ["S", "4a", 0.1727, 0.8119, 0.3043], ["S", "4a", 0.212, 0.8379, 0.6806]]}}, "values": {"formation_energy_eV_per_atom": -1.01, "energy_above_hull_meV_per_atom": 25, "cohesive_energy_eV_per_atom": 3.75, "band_gap_eV": 1.57, "gap_is_direct": true, "least_direct_gap_eV": 1.57, "density_g_per_cm3": 3.88, "volume_Å3_per_atom": 26.68, "magnetic_order": "none", "formation_energy_with_spin_orbit_eV_per_atom": -1.003, "band_gap_with_spin_orbit_eV": 1.49, "least_direct_gap_with_spin_orbit_eV": 1.49, "dimensions_of_bonding": 3, "is_polar": true, "nearest_neighbours_Å": {"Te–S": 2.37, "Sr–S": 2.97}, "neighbours": {"Sr": "8 S at 2.97 to 3.55 Å", "Te": "3 S (1 at 2.37, 1 at 2.38 and 1 at 2.39 Å) [TeS₃ trigonal pyramid]", "S1": "1 Te at 2.38 Å and 2 Sr at 2.97 and 3.03 Å", "S2": "1 Te at 2.37 Å and 3 Sr (1 at 3.06, 1 at 3.25 and 1 at 3.45 Å)", "S3": "1 Te at 2.39 Å and 3 Sr (1 at 3.12, 1 at 3.14 and 1 at 3.55 Å)"}, "shortest_distances_of_other_pairs_Å": {"Sr–Te": 3.96}, "lowest_mixture_of_other_formulas": [{"formula": "SrS", "space_group": "Fm-3m", "share_of_atoms": 0.4, "formation_energy_eV_per_atom": -2.489, "structure_is_from": "the Materials Project"}, {"formula": "S", "share_of_atoms": 0.4}, {"formula": "Te", "share_of_atoms": 0.2}], "energy_above_that_mixture_meV_per_atom": -14}, "notes_on_the_results": {"notes": ["Through its 8 S, Sr shares edges with 4 Sr and 2 Te, and corners with 6 Sr and 4 Te. Through its 3 S, Te shares edges with 2 Sr, and corners with 4 Sr.", "The crystal lies 25 meV per atom above another structure of this formula, one built by analogy with a form of SrSnS₃, in space group P2_12_12_1. That structure has a formation energy of −1.035 eV per atom and 25.0 Å³ per atom, and is listed with 20 atoms in its primitive cell. On its own mesh of k-points, that structure's gap is 1.6 eV in r²SCAN+rVV10.", "The relaxed crystal is itself among the listed phases, one from Alexandria.", "No moments survive from a start with parallel spins.", "The band gap is direct, at Γ."]}, "run_times": {"relaxation_and_ground_state": ["The learned potential PET-MAD, first guess at the structure, which DFT may not use (20 atoms): 18 s on 4 vCPUs (AMD EPYC).", "r²SCAN+rVV10 single point, 2 runs (20 atoms): 15 s (24 k-points, spin-polarised) and 17 s (72 k-points) on 16 vCPUs (AMD EPYC).", "r²SCAN+rVV10 single point (20 atoms, 18 k-points): 19 s on 4 vCPUs (AMD EPYC).", "r²SCAN+rVV10 relaxation (20 atoms, 24 k-points, 6 steps): 16 s on 16 vCPUs (AMD EPYC).", "r²SCAN+rVV10 single point with band energies (20 atoms, 24 k-points, bands at 42 k-points): 14 s on 16 vCPUs (AMD EPYC).", "r²SCAN+rVV10 single point with band energies (20 atoms, 24 k-points, bands at 4 k-points): 25 s on 4 vCPUs (AMD EPYC).", "r²SCAN+rVV10+SOC single point with band energies (20 atoms, 18 k-points, bands at 13 k-points): 41 s on 16 vCPUs (AMD EPYC).", "Together these used 32 vCPU-minutes."]}}